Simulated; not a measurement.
{"title": "Diffusion of Ag through CoSi₂, by Co vacancies", "series": ["Ag in silicides, on a metal's site", "Guests in CoSi₂, on the Co site"], "method": "Plane-wave PAW DFT in our DFT code, in a neutral periodic cell of the ideal crystal, of fixed size, at 0 K, with no zero-point energy or spin–orbit coupling. The learned potential PET-OMat-S 1.0 proposed starting structures, and gives none of the values. r²SCAN relaxed them with quicker settings: a 2×2×2 k-mesh, a smearing of 0.2 eV, coarser grids, larger cores for a host's late metals, and plane waves that fade out around 390 eV. r²SCAN's energies are single points at those structures, on a 5×5×5 mesh (interpolated from a coarser one) with that cutoff at 510 eV and a search for lower electronic and magnetic states, and are extrapolated from a smearing of 0.1 eV to none. PBEsol, RPBE and optB86b-vdW gave single points on the coarse mesh, with spin only where r²SCAN has moments and with those structures stretched to each one's own lattice, and take r²SCAN's correction for the mesh.", "search": "The potential found 14 forms and tried 96 paths between them. r²SCAN then made 21 relaxations, screened the saddles that could matter by single points, and made 14 climbing-image elastic bands, from bent starts. No saddle's vibrations were calculated. The search allows one vacancy, within 6.8 Å of the guest, and at most one host atom on a wrong site, so it leaves out clusters of vacancies. This is diffusion through the perfect lattice, while in a real film grain boundaries are often much faster.", "definitions": "The migration barrier is the highest saddle of the lowest path found on which the guest can travel without end, over the defect's lowest form. The pair has to travel as a whole, so the vacancy must also get round the guest, or leave it and come back. A binding energy is positive where the two attract. The activation energies are the highest saddle over the lone guest on its site, with and without the cost of making the vacancy, and hold at low temperature while few guests are paired. But where a vacancy costs less than the binding energy, most guests on these sites are paired in equilibrium, so the one with equilibrium vacancies counts from the pair, and equals the migration barrier. Clusters aren't allowed for. A guest that prefers another sort of site has to pay that difference too. A removed host atom goes to a reservoir at either of two limits. Each is where the host meets that pure element (hexagonal close-packed Co; diamond-cubic Si) or, if that comes first, where the other element's vacancies cost nothing. Each method has its own limits, which are named as in r²SCAN. These are outer bounds, which ignore antisites, the host's other compounds and any that the guest would form. A relaxation volume is by how much the defect would swell a free crystal, and directions are on the conventional cell's three axes.", "known_errors": "Against measurements, the main method's activation energies with equilibrium vacancies, taken at a pure element's chemical potential or midway between the two and not at these records' narrower limits, were 51% off on average (2.25 eV, and at worst 101% too high, for Mo in MoSi₂) for 10 cases in TiC, ZrC, NbC, NiAl, MoSi₂, TiSi₂, CoSi₂ and TiN, and 9 were too high. That misses our mark for the values. The other functionals erred alike. The cell's size and the search's limits explain a part. The rest, which wasn't tested, is probably that real samples are off stoichiometry, and diffuse by clusters of defects or along boundaries. So diffusion in a real film may be many decades faster. The barrier wasn't checked apart from the other terms. In tests, a final mesh 1.6 times as dense moved 9 barriers by 0.01 eV on average (0.4% of their size, and 0.03 eV at most), and 21 vacancies' formation energies by 0.03 eV on average (1.4% of their size, and 0.13 eV at most). Cells of twice the size moved 14 barriers by 0.09 eV on average (3.0% of their size, and 0.39 eV at most), and 12 vacancies' formation energies by 0.07 eV on average (2.3% of their size, and 0.29 eV at most). VASP in our DFT code's place moved 7 barriers by 0.01 eV on average (0.3% of their size, and 0.02 eV at most), and 4 vacancies' formation energies by 0.01 eV on average (0.3% of their size, and 0.02 eV at most). The search can miss a lower path or form. Of 53 routes that a test searched again, twice as hard and with other potentials, 4 ended with a saddle or a resting form over 0.1 eV lower, and 2 with one that much higher, by up to 23% of the barrier. Binding energies are less sure in proportion. The denser mesh moved 7 of them by 0.03 eV on average (9% of their size, and 0.06 eV at most), and the larger cells moved 10 by 0.04 eV (10%, and 0.14 eV at most).", "doubts": ["Some of these results are doubtful; see the notes after them."], "host": {"name": "CoSi₂", "structure": "fluorite", "space_group": "Fm-3m (225)", "r²SCAN lattice constants, Å": [5.316, 5.316, 5.316], "r²SCAN bulk modulus, GPa": 197, "supercell": "192 sites, at least 15.04 Å from their images", "formation energy, eV per atom": {"r²SCAN": -0.41, "PBEsol": -0.58, "RPBE": -0.41, "optB86b-vdW": -0.45}, "r²SCAN mean Bader charges, e": {"Co": -1.16, "Si": 0.58}, "r²SCAN chemical potentials, in eV from the pure elements'": {"Co-rich": {"Co": 0.0, "Si": -0.62}, "Si-rich": {"Co": -1.23, "Si": 0.0}}}, "values": {"migration barrier, eV": {"r²SCAN": 2.27, "PBEsol": 2.23, "RPBE": 2.0, "optB86b-vdW": 2.08}, "vacancy's formation energy, eV": {"against pure Co": {"r²SCAN": 2.06, "PBEsol": 2.29, "RPBE": 2.05, "optB86b-vdW": 2.11}, "Co-rich": {"r²SCAN": 2.06, "PBEsol": 2.29, "RPBE": 2.05, "optB86b-vdW": 2.11}, "Si-rich": {"r²SCAN": 0.83, "PBEsol": 0.55, "RPBE": 0.81, "optB86b-vdW": 0.77}}, "activation energy with equilibrium vacancies, eV": {"Co-rich": {"r²SCAN": 4.36, "PBEsol": 4.52, "RPBE": 4.02, "optB86b-vdW": 4.16}, "Si-rich": {"r²SCAN": 3.13, "PBEsol": 2.78, "RPBE": 2.78, "optB86b-vdW": 2.82}}, "binding energy of the lowest pair, eV": {"r²SCAN": -0.02, "PBEsol": 0.0, "RPBE": 0.04, "optB86b-vdW": 0.03}, "activation energy at a fixed concentration of vacancies, eV": {"r²SCAN": 2.29, "PBEsol": 2.23, "RPBE": 1.97, "optB86b-vdW": 2.05}, "r²SCAN binding energy of a pair 6.51 Å apart, eV": -0.03, "the path's highest hop that moves the guest": {"in which": "the guest moves 2.18 Å and an atom of Si moves 2.1 Å", "its top over the lowest pair, eV": {"r²SCAN": 1.64, "PBEsol": 1.65, "RPBE": 1.48, "optB86b-vdW": 1.65}}, "directions": "That barrier is for travel in all three dimensions.", "agreement": "r²SCAN, PBEsol, RPBE and optB86b-vdW put the migration barrier from 2.00 to 2.27 eV, a spread of 12% of r²SCAN's value."}, "rates": {"about": "Each is log₁₀ of a rate in s⁻¹, as ν exp(−E/kT) with that functional's energy. ν is 5.3 THz, the frequency in a sine-shaped well of the limiting hop's r²SCAN height, length and mass. That leaves out the entropy and the number of equivalent hops, which can add two or more decades, and an error of 0.1 eV is 0.75 decades at 400 °C.", "one pair's passages over the highest saddle": {"100 °C": {"r²SCAN": -17.9, "PBEsol": -17.4, "RPBE": -14.3, "optB86b-vdW": -15.4}, "400 °C": {"r²SCAN": -4.3, "PBEsol": -4.0, "RPBE": -2.3, "optB86b-vdW": -2.9}, "800 °C": {"r²SCAN": 2.1, "PBEsol": 2.2, "RPBE": 3.3, "optB86b-vdW": 2.9}}}, "the lowest form, in r²SCAN": {"form": "The guest is on a site of Co, 0.05 Å from its centre. Empty site: Co (3.7 Å from the guest).", "guest's nearest atoms' distances, Å": {"Si": [2.51, 2.51, 2.51, 2.51, 2.51, 2.51, 2.53, 2.53]}, "guest's Bader charge, e": -0.82, "guest's Bader volume, Å³": 18.0, "guest's moment, μB": 0.0, "relaxation volume, Å³": 7.2, "atoms around the guest (x y z from it, Å)": "Si 1.43 1.40 -1.51; Si -1.29 1.52 1.52; Si 1.43 -1.51 1.40; Si -1.43 1.41 -1.51; Si -1.43 -1.51 1.41; Si 1.29 1.52 1.52; Si 1.43 -1.48 -1.47; Si -1.43 -1.48 -1.48"}, "the highest saddle, in r²SCAN": {"on a hop in which": "an atom of Co moves 2.55 Å", "that atom's nearest atoms' distances, Å": {"Si": [2.16, 2.16, 2.2, 2.31], "Co": [2.73], "Ag": [2.74]}, "guest's nearest atoms' distances, Å": {"Si": [2.46, 2.47, 2.51, 2.53, 2.56, 2.56, 2.57, 2.59], "Co": [2.74]}, "guest's Bader charge, e": -0.73, "guest's Bader volume, Å³": 17.3, "guest's moment, μB": 0.0, "relaxation volume, Å³": 12.3, "atoms around the guest (x y z from it, Å)": "Si -1.28 1.38 -1.59; Si -1.12 -1.67 1.44; Si -1.26 -1.49 -1.59; Si -0.89 1.70 1.65; Si 1.57 1.36 -1.49; Si 1.53 1.47 1.43; Si 1.58 -1.51 1.36; Si 1.56 -1.46 -1.47; Co -2.44 0.03 1.24; Co -2.42 2.48 0.02"}, "path": {"about": "Energies here are r²SCAN's with the quicker settings, over form A, which is the lowest with the final ones. These hops can be repeated without end, and each round advances the guest by 1.88 Å along [1 1 0] on average.", "forms": {"A": {"energy, eV": 0.0, "form": "The guest is on a site of Co, 0.05 Å from its centre. Empty site: Co (3.7 Å from the guest)."}, "B": {"energy, eV": 1.2, "form": "The guest is on a site of Co, 0.09 Å from its centre. Empty or shared sites: Co (3.7 Å from the guest), Co (3.7 Å from the guest). An atom of Co (2.6 Å from the guest) lies off the sites, 2.32 Å from an atom of Si."}, "C": {"energy, eV": 1.12, "form": "The guest is on a site of Si, 0.24 Å from its centre. Empty or shared sites: Co (2.2 Å from the guest), Co (2.2 Å from the guest). An atom of Si (2.4 Å from the guest) stands on a site of Co. An atom of Co (2.5 Å from the guest) lies off the sites, 2.33 Å from an atom of Si."}, "D": {"energy, eV": 0.11, "form": "The guest is on a site of Si, 0.52 Å from its centre. Empty or shared site: Co (1.8 Å from the guest). An atom of Si (2.5 Å from the guest) stands on a site of Co."}}, "hops": [{"from": "A", "to": "B", "in which": "an atom of Co moves 2.55 Å", "top, eV": 2.21}, {"from": "B", "to": "C", "in which": "the guest moves 2.18 Å and an atom of Si moves 2.1 Å", "top, eV": 1.57}, {"from": "C", "to": "B", "in which": "the guest moves 2.18 Å and an atom of Si moves 2.1 Å", "top, eV": 1.57}, {"from": "B", "to": "A", "in which": "an atom of Co moves 2.55 Å", "top, eV": 2.21}, {"from": "A", "to": "D", "in which": "an atom of Si moves 1.98 Å and the guest moves 1.74 Å", "top, eV": 0.45}, {"from": "D", "to": "D", "in which": "an atom of Si moves 2.29 Å and an atom of Si moves 2.29 Å", "top, eV": 1.61}, {"from": "D", "to": "A", "in which": "an atom of Si moves 1.98 Å and the guest moves 1.74 Å", "top, eV": 0.45}]}, "notes_on_the_results": {"doubts": ["A host atom's hop limits the path, and atoms can take wrong sites well under its top. Cycles with two host atoms on wrong sites weren't tried, so the barrier is an upper bound."]}, "run_times": ["r²SCAN relaxation of the perfect supercell, in our DFT code (192 atoms): 121 s on 16 vCPUs (AMD EPYC).", "r²SCAN single points at the full cutoff, on the fine mesh with a search for lower electronic states, and on the coarse mesh, in our DFT code, 7 runs (191 to 192 atoms): 898 to 2,008 s each on 32 vCPUs (AMD EPYC, Intel Xeon).", "single points in PBEsol, RPBE, optB86b-vdW, in our DFT code, 4 runs (191 to 192 atoms): 211 to 1,677 s each on 8 vCPUs (AMD EPYC).", "relaxations of a reference crystal or molecule in each functional, in our DFT code, 8 runs (1 to 8 atoms): 6 to 29 s each on 8 vCPUs (AMD EPYC).", "a search for forms and paths with the learned potential PET-OMat-S 1.0, which only proposes structures (191 atoms): 2,712 s on 8 vCPUs (AMD EPYC).", "a stretch of the search for the lowest path, which is many r²SCAN relaxations and elastic bands, in our DFT code, 5 runs (191 atoms): 1,133 to 3,635 s each on 16 vCPUs (AMD EPYC).", "a search for single sites' forms with the learned potential PET-OMat-S 1.0, which only proposes structures, 2 runs (191 to 192 atoms): 187 to 901 s each on 4 vCPUs (AMD EPYC).", "r²SCAN relaxations of one site, in our DFT code, 2 runs (191 to 192 atoms): 93 to 162 s each on 8 vCPUs (AMD EPYC)."]}